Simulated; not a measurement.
{"formula": "MnVF6", "space_group": "P-1", "property": "relaxed structure and formation energy", "method": {"name": "r²SCAN+U (U = 1.7 eV on Mn and 1 eV on V)", "program": "dft", "known_error": "On oxides and halides with a U in our tests, it missed measured formation enthalpies by 0.03 eV per atom and volumes by 1% on average. Its competing phases and elements may have used any of our builds. Put on one zero, their energies agreed within 0.13 meV per atom in nine of ten, but about one magnetic run in fifty ended in another state."}, "notes": ["The hull is built from a list of measured and predicted phases of these elements, in the same method. Most of those were relaxed by a learned potential and then loosely by DFT, which in a few left the potential's cell as it was.", "The energies of the metals with a U, and of O₂, F₂ and Cl₂, each have a shift that is fitted to measured formation enthalpies.", "In our tests on fluorides of Cr and Co, the method favoured the metal's higher valence by about 0.2 eV per metal atom, which bears on the energy above the hull.", "A label such as F1 counts that element's sites, in the structure's order.", "The crystal's structure is within 0.1 Å of space group R-3.", "The formation energy is relative to Mn's fitted energy, V's fitted energy and F₂'s fitted energy.", "Its gap is called direct or indirect in the zone of the magnetic cell, which is twice as large as the crystal's primitive cell and folds its bands.", "In our tests on five chlorides and bromides, the gap in r²SCAN with a U was up to 1.5 eV too narrow. We have tested no fluoride, whose gap may be several eV too narrow.", "r²SCAN+U can choose the wrong magnetic order, or give one to a crystal that really has none."], "caution": "Some of these results are doubtful; see the notes after them.", "structure": {"cell": {"a": 5.118, "b": 5.134, "c": 5.472, "alpha": 62.54, "beta": 62.11, "gamma": 60.4}, "sites": [["Mn", "1a", 0, 0, 0], ["V", "1h", 0.5, 0.5, 0.5], ["F", "2i", 0.1451, 0.733, 0.7368], ["F", "2i", 0.2704, 0.6183, 0.2642], ["F", "2i", 0.3885, 0.1507, 0.7319]], "relaxed_in": "r²SCAN+U (U = 1.7 eV on Mn and 1 eV on V)", "before_relaxation": {"source": "a calculated one from the Alexandria database", "space_group": "P-1", "cell": {"a": 5.264, "b": 5.285, "c": 5.58, "alpha": 62.45, "beta": 61.96, "gamma": 60.53}, "sites": [["Mn", "1a", 0, 0, 0], ["V", "1h", 0.5, 0.5, 0.5], ["F", "2i", 0.1573, 0.7342, 0.7371], ["F", "2i", 0.2701, 0.6316, 0.2641], ["F", "2i", 0.3733, 0.1627, 0.7317]]}}, "values": {"formation_energy_eV_per_atom": -3.019, "energy_above_hull_meV_per_atom": 0, "band_gap_eV": 1.18, "gap_is_direct": false, "least_direct_gap_eV": 1.26, "density_g_per_cm3": 3.46, "volume_Å3_per_atom": 13.18, "magnetic_order": "antiferromagnetic", "kind_of_order_is_decided_in_this_method": true, "net_moment_μB_per_formula_unit": 0.0, "dimensions_of_bonding": 3, "is_polar": false, "nearest_neighbours_Å": {"V–F": 1.84, "Mn–F": 2.08}, "neighbours": {"Mn": "6 F (2 at 2.08, 2 at 2.10 and 2 at 2.11 Å) [MnF₆ octahedron]", "V": "6 F (2 at 1.84, 2 at 1.85 and 2 at 1.87 Å) [VF₆ octahedron]", "F1": "1 V at 1.87 Å and 1 Mn at 2.08 Å (V–F–Mn 144°)", "F2": "1 V at 1.85 Å and 1 Mn at 2.10 Å (V–F–Mn 145°)", "F3": "1 V at 1.84 Å and 1 Mn at 2.11 Å (V–F–Mn 144°)"}, "shortest_distances_of_other_pairs_Å": {"Mn–V": 3.75}, "lowest_mixture_of_other_formulas": [{"formula": "MnF3", "space_group": "C2/c", "share_of_atoms": 0.5, "formation_energy_eV_per_atom": -2.774, "structure_is_from": "the Materials Project"}, {"formula": "VF3", "space_group": "R-3c", "share_of_atoms": 0.5, "formation_energy_eV_per_atom": -3.192}], "energy_above_that_mixture_meV_per_atom": -36}, "notes_on_the_results": {"notes": ["DFT reaches this structure both by itself and after a learned potential has taken the relaxation's first steps. No distortion of lower symmetry was looked for, except any that an order of spins or orbitals brings, so the crystal may be unstable against one.", "Through its 6 F, Mn shares corners with 6 V. Through its 6 F, V shares corners with 6 Mn.", "Another structure of this formula, one from OQMD in space group P-1, lies 1 meV per atom above the crystal, which counts as a tie, and has nearly the same volume.", "Occupations of the d shells' natural orbitals, out of 1 for each spin, with U = 1.7 eV on Mn and 1 eV on V: Mn, majority 1.00, 0.99 × 2, 0.98, 0.97 and minority 0.07 × 2, 0.02 × 3; V, majority 0.98, 0.31, 0.27, 0.21, 0.19 and minority 0.26, 0.25, 0.16, 0.15, 0.12.", "The electrons with a U may settle in several states, and this is the lowest that a search found in this cell."]}, "run_times": {"relaxation_and_ground_state": ["The learned potential PET-OMat, first guess at the structure, which DFT may not use (8 atoms): 12 s on 4 vCPUs (AMD EPYC).", "r²SCAN+U single point, 6 runs (spin-polarised): from 7 s (16 atoms, 24 k-points, light settings) to 20 s (8 atoms, 100 k-points) on 4 vCPUs (AMD EPYC), summing to 83 s.", "r²SCAN+U single point, 23 runs (spin-polarised): from 9 s (16 atoms, 105 k-points, light settings) to 43 s (32 atoms, 56 k-points, light settings) on 16 vCPUs (AMD EPYC), summing to 5.6 min.", "r²SCAN+U search for the lowest filling of the orbitals, 3 runs (spin-polarised, light settings): from 9 s (16 atoms, 12 k-points) to 52 s (8 atoms, 3×3×3 k-mesh) on 4 vCPUs (AMD EPYC), summing to 1.7 min.", "r²SCAN+U relaxation, 8 runs (spin-polarised): from 10 s (8 atoms, 100 k-points, 2 steps) to 27 s (16 atoms, 54 k-points, 9 steps) on 16 vCPUs (AMD EPYC), summing to 2.5 min.", "r²SCAN+U single point with band energies, 2 runs (16 atoms, 192 k-points, spin-polarised): 32 s (bands at 132 k-points) and 39 s (bands at 37 k-points) on 16 vCPUs (AMD EPYC).", "Together these used 2.7 vCPU-hours."]}}